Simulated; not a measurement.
{"series": "W(OH)F4*, on the clean faces of conductors", "what_changes": "the face", "about": "These values are gathered from the members' own records, and the series may have further members that aren't given here. A pair of members is compared in the methods that have both. The methods disagree on it if two put it in opposite orders, each by more than any stated margin, and it's otherwise too close to tell if one is within that margin. Signs are counted likewise. A percentage is null where the mean size is within the margin. Agreement between methods doesn't show that they're right.", "quantities": [{"quantity": "the energy of W(solid) + 4 HF(g) + H2O(g) → W(OH)F4* + 2.5 H2(g), in eV", "methods_and_checks": ["Plane-wave PAW DFT. rev-vdW-DF2 made the structures and vibrations, from starts that learned potentials proposed, and r²SCAN+rVV10, optB88-vdW and RPBE are single points on those structures. optB88-vdW is close kin to rev-vdW-DF2, so their agreement shows little, and RPBE has no dispersion, so it binds large fragments too weakly. A star marks what is adsorbed. Each fragment is alone in its cell on a clean face, where a film that grows is crowded and rough. Energies are electronic, with no zero-point energy unless they say so. Against 9 binding energies of H, O and small molecules on Ru, Rh and Ir, derived from measurements, the mean absolute error was 0.33 eV (29% of the mean size) in rev-vdW-DF2, 0.49 (43%) in r²SCAN+rVV10, 0.33 (29%) in optB88-vdW and 0.29 (25%) in RPBE. In rev-vdW-DF2, all of them were too strong. RPBE's error is mostly that of NH₃ and two alkanes, which it binds too weakly or not at all. In rev-vdW-DF2, 7 differences between them of over 0.2 eV (0.61 on average) were 25% off, and 100% had the right sign. So rev-vdW-DF2 missed our pass mark (0.2 eV and 25%, with differences under 50% off and 85% right in sign). Trends between faces are barely tested. No measured case had a halogen, a precursor or a large ligand, or was on Mo or a compound. In all 26 whole reactions that were checked against tabulated enthalpies (of metal halides, carbonyls and RuO₄), all four methods put the way from the gaseous precursor to the film too far uphill, by a mean 1.6 to 1.9 eV a molecule (47% to 57% of the mean size). Their spread doesn't show this error, and how it's shared among the steps is unknown."], "members": [{"member": "W(110)", "rev-vdW-DF2": -4.86, "r²SCAN+rVV10": -5.49, "optB88-vdW": -5.28, "RPBE": -3.3}, {"member": "tetragonal WSi₂(112)", "note": "In DFT 1 of its 5 starts didn't stay whole, and the lowest of those became W(OH)F2* + 2 F*, so this minimum may be a high and short-lived one, whose energy is no guide to how strongly the face binds it.", "rev-vdW-DF2": -3.44, "r²SCAN+rVV10": -3.93, "optB88-vdW": -3.91, "RPBE": -2.17}], "agreement": {"margin": 0.05, "all methods but RPBE": {"on_each_member's_sign": {"agree": 2, "disagree": 0}, "on_each_pair's_order": {"agree": 1, "disagree": 0}}, "all methods": {"on_each_member's_sign": {"agree": 2, "disagree": 0}, "on_each_pair's_order": {"agree": 1, "disagree": 0}}, "r²SCAN+rVV10 against rev-vdW-DF2": {"on_each_member's_sign": {"agree": 2, "disagree": 0}, "on_each_pair's_order": {"agree": 1, "disagree": 0}, "mean_difference": -0.56, "mean_absolute_difference_as_percent_of_the_mean_size": 13.5, "mean_absolute_difference_in_changes_between_members_as_percent_of_their_mean_size": 9.9}, "optB88-vdW against rev-vdW-DF2": {"on_each_member's_sign": {"agree": 2, "disagree": 0}, "on_each_pair's_order": {"agree": 1, "disagree": 0}, "mean_difference": -0.445, "mean_absolute_difference_as_percent_of_the_mean_size": 10.7, "mean_absolute_difference_in_changes_between_members_as_percent_of_their_mean_size": 3.5}, "RPBE against rev-vdW-DF2": {"on_each_member's_sign": {"agree": 2, "disagree": 0}, "on_each_pair's_order": {"agree": 1, "disagree": 0}, "mean_difference": 1.42, "mean_absolute_difference_as_percent_of_the_mean_size": 34.1, "mean_absolute_difference_in_changes_between_members_as_percent_of_their_mean_size": 20.4}}}]}